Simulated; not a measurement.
{"material": "amorphous Be₀.₅Ta₀.₅O₁.₅N₀.₁₇ on GaN", "family": "amorphous insulators on GaN and silicon carbide", "design": {"channel": "GaN", "host": "Be", "guest": "Ta", "share": 0.5, "nitrogen": 0.1}, "what": "one cell of amorphous Be₀.₅Ta₀.₅O₁.₅N₀.₁₇", "formula": "Be21Ta21N7O63", "method": "Quenched from the melt with the learned potential PET-MAD, which also gave the vibrations, and relaxed with its cell in r²SCAN (our DFT code). The gap with vibrations is from one snapshot, so its difference from the gap at rest is noisy. A gap is at Γ. It passes over one filled level for every 20 anions, and up to as many empty ones that are spread over fewer than ten atoms. The optical permittivity is from r²SCAN in VASP.", "check_against_measurements": {"summary": "Barriers for holes were compared with 18 photoemission values from three groups, mostly of simple oxides on GaN. A change of insulator within one group's values was 0.63 eV off, against 1.03 eV for predicting no change, but among the metal oxides alone it was hardly better than predicting no change. Barriers for electrons failed the same check (1.6 eV off, no better than no change), and oxynitrides, the interface's own dipole and the other properties are unchecked.", "properties": {"barrier for holes": {"bar": "missed, with an error in a change of 0.63 eV, where 0.5 was allowed and predicting no change gives 1.03", "least_change_taken_as_resolved": "0.65 eV"}}, "failed": {"barrier for electrons": "an error in a change of 1.63 eV, against a bar of 0.50 and 1.60 for predicting no change"}}, "known_limit": "Against 12 measured cases on GaN and SiC, ten of this method's conduction edges were within about 0.8 eV, as often high as low. MgO's was about 3 eV too low, and that of an oxide of Al and Ti 1.5 eV too high. So a change in the barrier for electrons between insulators was no better than predicting none.", "caveats": ["By our own rule, a cell is partly crystallised if its cations' strongest Bragg peak is over half a perfect crystal's. Glassy ones have 0.15 to 0.4 of it, and some lie between.", "The hybrid's gaps of these glasses can miss those of real films by about 2 eV either way. Silica's is 9.9 eV against a measured 8.9 (Afanas'ev and Stesmans, 2000), and MgO's barriers on GaN are 2.3 eV for holes and 0.1 for electrons, against a measured 1.2 and 2.8 (Supardan and colleagues, 2019)."], "quench_ps": 14.7, "partly_crystallised": false, "density_g_cm3": 6.159, "optical_permittivity_zz": 4.066, "gap_ev": {"r2scan": 3.583, "hse06": 4.541, "dielectric_dependent_pbe0": 5.273, "dielectric_dependent_pbe0_with_vibrations": 5.183}, "cations": {"Be": {"anions_around": 3.524, "median_bond_angstrom": 1.618}, "Ta": {"anions_around": 5.667, "median_bond_angstrom": 1.975}}, "largest_force_left_ev_angstrom": 0.05, "structure_from_learned_potential": {"lattice_angstrom": [[11.112, 0.0, 0.0], [0.0, 11.112, 0.0], [0.0, 0.0, 11.112]], "sites_fractional": [["Be", 0.8147, 0.9021, 0.2773], ["O", 0.2505, 0.1102, 0.4861], ["Ta", 0.9436, 0.6394, 0.2343], ["O", 0.9394, 0.8842, 0.9564], ["Ta", 0.9771, 0.7429, 0.496], ["Be", 0.0072, 0.1196, 0.9539], ["Be", 0.9327, 0.0532, 0.2802], ["O", 0.939, 0.4652, 0.9228], ["O", 0.8405, 0.0068, 0.3792], ["N", 0.3049, 0.6444, 0.4862], ["O", 0.4796, 0.4558, 0.4337], ["Ta", 0.5305, 0.777, 0.2542], ["Ta", 0.2287, 0.0721, 0.0561], ["O", 0.5215, 0.2296, 0.142], ["O", 0.0832, 0.4525, 0.6417], ["O", 0.2605, 0.2873, 0.6804], ["O", 0.5835, 0.6346, 0.203], ["Ta", 0.7837, 0.1585, 0.8127], ["O", 0.3505, 0.2754, 0.3096], ["Be", 0.6478, 0.9136, 0.111], ["O", 0.6375, 0.0827, 0.808], ["O", 0.4188, 0.4325, 0.8805], ["Be", 0.2165, 0.4282, 0.6885], ["Be", 0.8379, 0.3034, 0.5904], ["O", 0.2944, 0.6098, 0.0189], ["O", 0.8228, 0.3102, 0.7333], ["O", 0.183, 0.9337, 0.6447], ["O", 0.6467, 0.5018, 0.7635], ["O", 0.2989, 0.7162, 0.7528], ["O", 0.8558, 0.6206, 0.5163], ["Ta", 0.2014, 0.2016, 0.341], ["Ta", 0.3378, 0.5863, 0.8616], ["O", 0.5412, 0.3125, 0.6231], ["O", 0.0734, 0.6823, 0.8966], ["O", 0.1419, 0.8068, 0.4405], ["Be", 0.1408, 0.4552, 0.2063], ["Be", 0.8213, 0.2448, 0.0351], ["O", 0.091, 0.0693, 0.8555], ["Ta", 0.465, 0.0469, 0.8153], ["O", 0.74, 0.725, 0.8868], ["N", 0.0684, 0.6946, 0.6444], ["O", 0.8888, 0.7127, 0.086], ["Ta", 0.7085, 0.5935, 0.6316], ["Be", 0.0439, 0.3858, 0.5242], ["O", 0.0343, 0.5163, 0.1385], ["O", 0.4531, 0.456, 0.1207], ["Be", 0.8219, 0.7963, 0.9774], ["Be", 0.8337, 0.4865, 0.4471], ["Ta", 0.4409, 0.3011, 0.0164], ["Ta", 0.2275, 0.6835, 0.3383], ["O", 0.7006, 0.4657, 0.5157], ["Be", 0.421, 0.5491, 0.539], ["N", 0.5276, 0.876, 0.7764], ["O", 0.8592, 0.5624, 0.7403], ["Ta", 0.7654, 0.4573, 0.8813], ["Ta", 0.0417, 0.0221, 0.7024], ["Be", 0.9583, 0.4282, 0.0594], ["O", 0.3836, 0.0802, 0.6777], ["Be", 0.8571, 0.9864, 0.0353], ["O", 0.5285, 0.8469, 0.0747], ["O", 0.0765, 0.1513, 0.067], ["O", 0.6571, 0.4114, 0.219], ["O", 0.0659, 0.1598, 0.6231], ["O", 0.2592, 0.0721, 0.2159], ["N", 0.8905, 0.3199, 0.135], ["O", 0.4951, 0.6568, 0.8952], ["O", 0.1739, 0.9071, 0.0293], ["O", 0.1477, 0.3097, 0.4693], ["N", 0.8639, 0.1219, 0.9636], ["O", 0.6719, 0.8888, 0.2419], ["O", 0.3785, 0.8766, 0.5627], ["O", 0.9421, 0.8988, 0.5575], ["O", 0.5331, 0.6395, 0.5994], ["O", 0.3634, 0.0223, 0.9488], ["Ta", 0.5105, 0.3437, 0.2977], ["O", 0.7124, 0.7655, 0.6324], ["O", 0.1882, 0.4942, 0.8204], ["Ta", 0.7947, 0.0221, 0.5439], ["Ta", 0.2371, 0.7641, 0.6014], ["O", 0.8449, 0.5123, 0.2992], ["O", 0.6923, 0.5205, 0.0141], ["O", 0.1323, 0.3225, 0.2244], ["Ta", 0.059, 0.7865, 0.0267], ["O", 0.3567, 0.7673, 0.2586], ["O", 0.7299, 0.9124, 0.0057], ["O", 0.8858, 0.7768, 0.3313], ["O", 0.0326, 0.1445, 0.2964], ["O", 0.055, 0.6126, 0.3758], ["O", 0.6012, 0.2636, 0.4028], ["O", 0.8892, 0.9747, 0.1736], ["Be", 0.7976, 0.3991, 0.2191], ["Be", 0.5881, 0.3708, 0.5034], ["O", 0.5526, 0.7845, 0.4189], ["O", 0.7271, 0.3, 0.9399], ["Ta", 0.4212, 0.3245, 0.73], ["N", 0.8667, 0.0382, 0.7146], ["Be", 0.0175, 0.243, 0.1835], ["O", 0.2522, 0.537, 0.2399], ["Be", 0.6086, 0.5122, 0.1308], ["Be", 0.304, 0.0104, 0.5788], ["Ta", 0.5493, 0.8226, 0.593], ["Be", 0.1895, 0.2163, 0.5744], ["N", 0.4759, 0.2217, 0.8645], ["O", 0.9105, 0.3811, 0.5005], ["O", 0.7836, 0.1838, 0.5441], ["O", 0.3593, 0.4876, 0.6673], ["Be", 0.3413, 0.5422, 0.13], ["O", 0.6343, 0.9702, 0.5529], ["O", 0.0977, 0.7385, 0.1906], ["Ta", 0.5895, 0.791, 0.9131], ["Ta", 0.0309, 0.5685, 0.7667], ["O", 0.2889, 0.2407, 0.0298]]}, "structure_after_r2scan": {"lattice_angstrom": [[11.072, 0.053, 0.018], [0.053, 11.283, -0.107], [0.018, -0.107, 10.997]], "sites_fractional": [["Be", 0.8174, 0.8995, 0.2786], ["O", 0.2485, 0.1077, 0.4835], ["Ta", 0.9414, 0.6388, 0.2333], ["O", 0.9351, 0.8823, 0.952], ["Ta", 0.9769, 0.743, 0.4984], ["Be", 0.0031, 0.1199, 0.9569], ["Be", 0.9346, 0.0511, 0.2788], ["O", 0.9406, 0.4616, 0.9244], ["O", 0.844, 0.0066, 0.3791], ["N", 0.3051, 0.6436, 0.4875], ["O", 0.4794, 0.4561, 0.4347], ["Ta", 0.5298, 0.7759, 0.2518], ["Ta", 0.2244, 0.0734, 0.0493], ["O", 0.5226, 0.2295, 0.1396], ["O", 0.0863, 0.4571, 0.6367], ["O", 0.262, 0.2915, 0.6771], ["O", 0.5817, 0.6354, 0.1957], ["Ta", 0.7815, 0.1608, 0.8135], ["O", 0.3515, 0.2729, 0.3121], ["Be", 0.6454, 0.9154, 0.1169], ["O", 0.6379, 0.0839, 0.8012], ["O", 0.4237, 0.4308, 0.881], ["Be", 0.2177, 0.4308, 0.6877], ["Be", 0.8385, 0.3012, 0.5896], ["O", 0.296, 0.6052, 0.0181], ["O", 0.8242, 0.3104, 0.7342], ["O", 0.1831, 0.9351, 0.6432], ["O", 0.6494, 0.5027, 0.7641], ["O", 0.3, 0.7156, 0.7543], ["O", 0.8586, 0.6192, 0.519], ["Ta", 0.2011, 0.1993, 0.3387], ["Ta", 0.344, 0.5846, 0.8594], ["O", 0.5473, 0.3149, 0.6218], ["O", 0.0747, 0.6833, 0.9], ["O", 0.1411, 0.8043, 0.442], ["Be", 0.1388, 0.4532, 0.2099], ["Be", 0.8179, 0.2444, 0.0382], ["O", 0.0938, 0.067, 0.8622], ["Ta", 0.4645, 0.049, 0.8094], ["O", 0.7369, 0.7277, 0.8847], ["N", 0.0698, 0.6975, 0.6474], ["O", 0.8863, 0.7144, 0.0861], ["Ta", 0.7096, 0.5945, 0.6338], ["Be", 0.0435, 0.3848, 0.5233], ["O", 0.0333, 0.5141, 0.1405], ["O", 0.4499, 0.4525, 0.1235], ["Be", 0.82, 0.7965, 0.9763], ["Be", 0.8347, 0.4878, 0.4487], ["Ta", 0.4396, 0.3002, 0.0156], ["Ta", 0.2271, 0.6824, 0.3382], ["O", 0.7007, 0.4691, 0.5148], ["Be", 0.422, 0.5511, 0.5396], ["N", 0.5282, 0.8783, 0.7758], ["O", 0.8615, 0.5613, 0.7431], ["Ta", 0.77, 0.4526, 0.8789], ["Ta", 0.0439, 0.0241, 0.7049], ["Be", 0.9587, 0.4251, 0.061], ["O", 0.3842, 0.0801, 0.671], ["Be", 0.8544, 0.9845, 0.0331], ["O", 0.5249, 0.8521, 0.0799], ["O", 0.0733, 0.1565, 0.0682], ["O", 0.6559, 0.4136, 0.2181], ["O", 0.0681, 0.161, 0.6301], ["O", 0.2579, 0.0727, 0.2107], ["N", 0.8897, 0.3209, 0.1365], ["O", 0.4943, 0.6632, 0.896], ["O", 0.171, 0.9086, 0.0322], ["O", 0.1453, 0.3049, 0.4704], ["N", 0.8593, 0.1201, 0.9663], ["O", 0.6744, 0.8846, 0.2456], ["O", 0.3788, 0.8753, 0.5612], ["O", 0.941, 0.8987, 0.5599], ["O", 0.5337, 0.6416, 0.6025], ["O", 0.3604, 0.0235, 0.9417], ["Ta", 0.5098, 0.3442, 0.2961], ["O", 0.7144, 0.7651, 0.6322], ["O", 0.1898, 0.4976, 0.8194], ["Ta", 0.796, 0.0216, 0.5447], ["Ta", 0.2409, 0.7655, 0.6039], ["O", 0.8431, 0.5151, 0.2999], ["O", 0.6945, 0.5174, 0.013], ["O", 0.1311, 0.3225, 0.2276], ["Ta", 0.056, 0.7902, 0.0286], ["O", 0.3551, 0.7643, 0.259], ["O", 0.7253, 0.9134, 0.0075], ["O", 0.8846, 0.776, 0.3345], ["O", 0.0308, 0.1446, 0.2959], ["O", 0.0534, 0.6135, 0.3763], ["O", 0.6056, 0.268, 0.3991], ["O", 0.8931, 0.9691, 0.172], ["Be", 0.7964, 0.4014, 0.2203], ["Be", 0.5899, 0.3746, 0.5017], ["O", 0.5543, 0.7784, 0.4183], ["O", 0.7261, 0.2983, 0.9396], ["Ta", 0.4236, 0.3259, 0.7267], ["N", 0.8689, 0.0396, 0.717], ["Be", 0.0154, 0.2448, 0.1853], ["O", 0.2497, 0.5349, 0.241], ["Be", 0.6097, 0.5112, 0.1291], ["Be", 0.3022, 0.0082, 0.5748], ["Ta", 0.5531, 0.8215, 0.5913], ["Be", 0.189, 0.2154, 0.5745], ["N", 0.4731, 0.2216, 0.8598], ["O", 0.9092, 0.3794, 0.4999], ["O", 0.7827, 0.1815, 0.5472], ["O", 0.3625, 0.4893, 0.6694], ["Be", 0.3391, 0.5388, 0.13], ["O", 0.6365, 0.9668, 0.5511], ["O", 0.0946, 0.7364, 0.1912], ["Ta", 0.5881, 0.7971, 0.915], ["Ta", 0.0345, 0.5722, 0.7645], ["O", 0.2883, 0.2397, 0.0289]]}, "run_times": ["r²SCAN and HSE06 on the channel's crystal in our DFT code (4 atoms): 11 s on 16 vCPUs (Intel Xeon).", "melt, quench and vibrations of the glass with PET-MAD, 6 runs (112 atoms): 2,240 to 4,378 s each on 4 vCPUs (AMD EPYC).", "r²SCAN relaxation of the glass in our DFT code, 6 runs (112 atoms): 217 to 335 s each on 16 vCPUs (Intel Xeon).", "levels of the glass in our DFT code, once with HSE06 and twice with dielectric-dependent PBE0, 6 runs (112 atoms): 156 to 356 s each on 16 vCPUs (AMD EPYC, Intel Xeon).", "melt and quench of the insulator on the channel with PET-MAD, 10 runs (294 atoms): 914 to 3,107 s each on 16 vCPUs (AMD EPYC, Intel Xeon).", "r²SCAN relaxation of the stack in our DFT code, 10 runs (384 atoms): 375 to 1,155 s each on 16 vCPUs (AMD EPYC, Intel Xeon)."]}